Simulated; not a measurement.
{"formula": "La2PtSi2", "space_group": "C2/m", "property": "electric field gradients and quadrupole couplings", "method": {"name": "r²SCAN", "program": "dft", "known_error": "These runs use's own PAW data, which differ from the ground state's."}, "notes": ["The gradients are for atoms at rest. Vzz is the tensor's principal value of largest size. A coupling is the size of eQVzz/h, for the isotope's tabulated quadrupole moment Q (Stone, IAEA, INDC(NDS)-0833, 2021). A site's number counts its element's sites in the structure's order.", "Spin–orbit coupling is left out, which can move the gradients at and beside Pt. In our tests it moved some heavy elements' by next to nothing, and Bi's in Bi₂Se₃ by over half.", "We haven't compared a gradient at Pt with measurement, so the known error doesn't cover it."], "caution": "Some of these results are doubtful; see the notes after them.", "structure": {"cell": {"a": 11.228, "b": 4.33, "c": 11.03, "beta": 117.74}, "sites": [["La", "4i", 0.108, 0, 0.4028], ["La", "4i", 0.287, 0, 0.8567], ["Pt", "4i", 0.4523, 0, 0.1898], ["Si", "4i", 0.0365, 0, 0.9138], ["Si", "4i", 0.3984, 0, 0.3881]], "relaxed_in": "r²SCAN", "starting_structure": "a calculated one from the Alexandria database"}, "values": {"sites": {"La1": {"Vzz_1e21_V_per_m2": -10.8, "asymmetry": 0.48, "isotope": "139La", "quadrupole_coupling_size_MHz": 53.9, "highest_NQR_line_MHz": 11.3}, "La2": {"Vzz_1e21_V_per_m2": -8.24, "asymmetry": 0.23, "isotope": "139La", "quadrupole_coupling_size_MHz": 41.0, "highest_NQR_line_MHz": 8.75}, "Pt": {"Vzz_1e21_V_per_m2": 41.9, "asymmetry": 0.21, "Vzz_axis": "at 87° to its shortest bond (to Si)"}, "Si1": {"Vzz_1e21_V_per_m2": 1.36, "asymmetry": 0.0}, "Si2": {"Vzz_1e21_V_per_m2": 2.74, "asymmetry": 0.06}}}, "ground_state": {"method": "r²SCAN", "program": "dft", "energy_above_hull_meV_per_atom": 16, "magnetic_order": "none"}, "notes_on_the_results": {"notes": ["By Löwdin's projections in the DFT code, Pt's d orbitals hold 8.94 electrons, and dxy + dx²−y² − (dxz + dyz)/2 − dz² is −0.10, with z along the axis of Vzz. These counts move charge from anions to cations, so they compare only between sites with like neighbours, and to about 0.03 electron. A positive imbalance makes Vzz more positive, but uneven p orbitals, which aren't counted, often outweigh it.", "The gradient at Pt is what is left of large parts that cancel.", "At La1, La2, Si1 and Si2, a coarser mesh of k-points may change the gradient by up to a quarter, or by 0.04 × 10²¹ V/m² where it is small."]}, "run_times": {"this_property": ["r²SCAN single point with electric field gradients (10 atoms, 1,680 k-points): 1.9 min on 16 vCPUs (Intel Xeon).", "r²SCAN single point with electric field gradients on a coarser k-mesh as a check (10 atoms, 960 k-points): 2.5 min on 4 vCPUs (Intel Xeon).", "r²SCAN single point (10 atoms, 450 k-points): 16 s on 16 vCPUs (AMD EPYC).", "Together these used 45 vCPU-minutes."]}}